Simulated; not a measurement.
{"formula": "Ti2VO6", "space_group": "P4_2/mnm", "property": "effective masses", "method": {"name": "r²SCAN+U without spin–orbit coupling or phonons, as the bare bands' conductivity masses, averaged over each edge's carriers at 300 K", "program": "The DFT code and BoltzTraP2 26.3.1"}, "notes": ["A carrier's mass is the harmonic mean over directions.", "The distance to the next band is the least at one k-point, among the states within 0.1 eV of the edge.", "The masses are averaged over magnetic domains.", "The moments are held in their order, which a real crystal may have lost at 300 K. Another order, even of nearly the same energy, can halve or double a heavy mass.", "These masses can depend strongly on the U, and with the same U two codes differed by a quarter in one of our tests. Real carriers in such a crystal may hop as small polarons, which are left out.", "The remaining notes are on the crystal's structure and ground state.", "r²SCAN+U can choose the wrong magnetic order, or give one to a crystal that really has none.", "A U can give moments to a compound with one d electron that really has none, as it does the metal SrVO₃, and VO₂, whose ions really pair."], "caution": "Some of these results are doubtful; see the notes after them.", "values": {"electron_mass_mₑ": 4.4, "electron_masses_by_direction_mₑ": {"in the ab plane": 4.4, "along c": 4.5}, "electron_density_of_states_mass_mₑ": 9.1, "effective_density_of_conduction_states_at_300_K_per_cm3": 6.9e+20, "distance_to_the_next_conduction_band_of_its_spin_eV": 0.0, "hole_mass_mₑ": 9.9, "hole_masses_by_direction_mₑ": {"in the ab plane": 9.8, "along c": 9.9}, "hole_density_of_states_mass_mₑ": 11, "effective_density_of_valence_states_at_300_K_per_cm3": 9.6e+20, "distance_to_the_next_valence_band_of_its_spin_eV": 0.0}, "structure": {"cell": {"a": 4.549, "c": 8.903}, "sites": [["Ti", "4e", 0, 0, 0.3308], ["V", "2a", 0, 0, 0], ["O", "4f", 0.2969, 0.2969, 0], ["O", "8j", 0.3043, 0.3043, 0.3332]], "relaxed_in": "r²SCAN+U (U = 1.4 eV on Ti and 1 eV on V)", "starting_structure": "a calculated one from the Alexandria database"}, "ground_state": {"method": "r²SCAN+U", "program": "dft", "energy_above_hull_meV_per_atom": 19, "magnetic_order": "antiferromagnetic"}, "notes_on_the_results": {"notes": ["Two bands of one spin meet at the conduction bottom.", "The gap of these bands, 1.29 eV, is well under HSE06's, 2.79, but HSE06 can overstate the gaps of such compounds, so either may be the nearer.", "The magnetic cell is twice as large as the crystal's primitive cell. That folds the bands, so the next band can be the same one, brought from another wavevector."], "on_the_method": {"known_error": "We have no test on magnets or on bands as narrow as its electrons' and holes', whose masses depend strongly on the functional and the U, and whose real carriers often hop as small polarons."}}, "run_times": {"this_property": ["r²SCAN+U single point with band energies, 8 runs (36 atoms, 96 k-points, spin-polarised): from 46 s (bands at 1 k-point) to 14 min (bands at 227 k-points) on 16 vCPUs, summing to 44 min.", "BoltzTraP2, band interpolation and Boltzmann transport (36 atoms, 14 bands, 477 irreducible k-points): 6 s on 4 vCPUs (AMD EPYC).", "Together these used 12 vCPU-hours."]}}